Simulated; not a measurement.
{"formula": "Pb2PuO5", "space_group": "C2/m", "property": "altermagnetism and spin splitting", "method": {"name": "r²SCAN+U (U = 1 eV on Pu)", "program": "dft", "known_error": "Its classing of a given order agreed with a second analysis for all 137 antiferromagnets in our tests, so it is as sure as the calculated order and structure."}, "notes": ["The values leave out spin–orbit coupling.", "The remaining notes are on the crystal's structure and ground state.", "The moments on plutonium are the spins alone, without the orbital moment, which opposes the spin and is usually as large or larger. The real moments on plutonium, and their order, may be quite different, or they may vanish.", "r²SCAN+U can choose the wrong magnetic order, or give one to a crystal that really has none."], "structure": {"cell": {"a": 12.027, "b": 4.277, "c": 5.941, "beta": 117.11}, "sites": [["Pb", "4i", 0.3305, 0, 0.2861], ["Pu", "2a", 0, 0, 0], ["O", "2b", 0, 0.5, 0], ["O", "4i", 0.1267, 0, 0.3358], ["O", "4i", 0.158, 0, 0.9033]], "relaxed_in": "r²SCAN+U (U = 1 eV on Pu)", "starting_structure": "a calculated one from the Alexandria database"}, "values": {"is_altermagnet": false, "largest_spin_moment_within_a_sphere_μB": 1.88}, "ground_state": {"method": "r²SCAN+U", "program": "dft", "energy_above_hull_meV_per_atom": 122, "magnetic_order": "antiferromagnetic"}, "notes_on_the_results": {"notes": ["In the calculated order, spins are opposed in all of the Pu–Pu pairs at 4.28 Å and in all at 5.94 Å. The real crystal's pattern can be another.", "It isn't an altermagnet, since a translation takes one spin's atoms to the other's, which makes the two spins' bands the same at every k-point. None of the orders that were searched is one."]}}